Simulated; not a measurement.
{"formula": "Ca11Ga7", "space_group": "Fm-3m", "property": "electric field gradients and quadrupole couplings", "method": {"name": "r²SCAN", "program": "dft", "known_error": "In our tests on 74 crystals, 83 quadrupole couplings of various elements lay typically 10% from the measured ones, and within 25% four times in five, though small ones can be far off."}, "notes": ["The gradients are for atoms at rest. Vzz is the tensor's principal value of largest size. A coupling is the size of eQVzz/h, for the isotope's tabulated quadrupole moment Q (Stone, IAEA, INDC(NDS)-0833, 2021). A site's number counts its element's sites in the structure's order."], "caution": "Some of these results are doubtful; see the notes after them.", "structure": {"cell": {"a": 16.023}, "sites": [["Ca", "4a", 0, 0, 0], ["Ca", "4b", 0.5, 0.5, 0.5], ["Ca", "32f", 0.3701, 0.3701, 0.3701], ["Ca", "48h", 0, 0.1678, 0.1678], ["Ga", "24e", 0.2799, 0, 0], ["Ga", "32f", 0.1913, 0.1913, 0.1913]], "relaxed_in": "r²SCAN", "starting_structure": "a calculated one from the Materials Project"}, "values": {"sites": {"Ca1": {"Vzz_1e21_V_per_m2": 0.0}, "Ca2": {"Vzz_1e21_V_per_m2": 0.0}, "Ca3": {"Vzz_1e21_V_per_m2": -0.29, "asymmetry": 0.0, "isotope": "43Ca", "quadrupole_coupling_size_MHz": 0.289, "highest_NQR_line_MHz": 0.062}, "Ca4": {"Vzz_1e21_V_per_m2": 3.85, "asymmetry": 0.04, "isotope": "43Ca", "quadrupole_coupling_size_MHz": 3.8, "highest_NQR_line_MHz": 0.814}, "Ga1": {"Vzz_1e21_V_per_m2": 3.37, "asymmetry": 0.0, "Vzz_axis": "along ⟨100⟩ (towards a neighbouring Ca)", "isotope": "69Ga", "quadrupole_coupling_size_MHz": 13.9, "highest_NQR_line_MHz": 6.97}, "Ga2": {"Vzz_1e21_V_per_m2": -3.12, "asymmetry": 0.0, "Vzz_axis": "along ⟨111⟩", "isotope": "69Ga", "quadrupole_coupling_size_MHz": 12.9, "highest_NQR_line_MHz": 6.46}}}, "ground_state": {"method": "r²SCAN", "program": "dft", "energy_above_hull_meV_per_atom": 10, "magnetic_order": "none"}, "notes_on_the_results": {"notes": ["By Löwdin's projections, Ga1's p orbital along the axis of Vzz holds 0.95 electrons, and the two across it 1.00 each on average; Ga2's p orbital along the axis of Vzz holds 0.85 electrons, and the two across it 0.85 each on average. These counts move charge from anions to cations, so they compare only between sites with like neighbours, and to about 0.03 electron. In our tests an imbalance of under 0.2 electron followed the gradient poorly.", "At Ca3 and Ca4, a coarser mesh of k-points may change the gradient by up to a quarter, or by 0.04 × 10²¹ V/m² where it is small."]}, "run_times": {"this_property": ["r²SCAN single point with electric field gradients, 2 runs (36 atoms): 18 s (4×4×4 k-mesh) and 24 s (5×5×5 k-mesh) on 16 vCPUs (AMD EPYC).", "r²SCAN single point (36 atoms, 5×5×5 k-mesh): 49 s on 16 vCPUs (AMD EPYC).", "Together these used 24 vCPU-minutes."]}}